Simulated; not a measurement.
{"formula": "GaNbO4", "space_group": "C2/m", "property": "point defect", "of": {"defect": "interstitial H"}, "method": {"name": "DD-RSH-CAM supercell at one k-point, with the atoms held where r²SCAN left them after a search in PBEsol, and corrected for its size", "program": "VASP 6.6.1, with our DFT code for the band gap and the permittivities, and pydefect 0.10.1 for the correction", "known_error": "Hydrogen's levels were 0.13 eV from measured ones on average in eight semiconductors, though in wide gaps it came out deep where a shallow state is also seen."}, "notes": ["Charges from +1 to −1 were calculated, in a supercell of 72 atoms whose images lie 9.5 Å apart. There, at one mean-value k-point, away from Γ, VASP relaxed ten defect structures with PBEsol, and then, with r²SCAN, the best at each charge that the defect held. A relaxation stops, often at its first step in the second functional, once it is predicted to gain under 4 meV more in the first or 8 meV in the second, and that gain is counted. One that runs out of steps may have up to 50 meV left. The size correction (after Kumagai and Oba) uses a static permittivity of 11.7 to 18.9 by axis.", "VASP then ran DD-RSH-CAM on three of the defect's structures and on the perfect cell, with the atoms held. Those are the states that were stable in r²SCAN or might become so, and the hybrid hasn't tested any other charge. The valence-band top is the perfect cell's highest level, moved by r²SCAN's step from its k-point to the true top, and the gap of 6.5 eV is DD-RSH-CAM's by our DFT code. DD-RSH-CAM's share of exact exchange falls from 100% at short range to 24% at long range, which is the inverse of the crystal's electronic permittivity, and is half way between at 0.3 Å. Where a band edge is made of d levels whose shell isn't full, DD-RSH-CAM's gap can be far too wide: by 1 to 3 eV in the monoxides from MnO to NiO (Liu et al., 2020, J. Phys.: Condens. Matter 32, 015502). In our tests it is 0.7 eV too wide in TiO₂, whose shell is empty, and in LiCoO₂, whose cobalt has no moment, it is 6.5 eV where HSE06 gives 4.2.", "Only its likeliest places were calculated, so a lower one may have been missed. Only the nearest neighbours are listed, so longer bonds may be left out.", "The remaining notes are on the crystal's structure and ground state.", "In a wide-gap oxide of Ti, V, Nb, Ta, Mo or W, the gap in r²SCAN is typically 0 to 15% below the measured edge of absorption, by our tests."], "caution": "Some of these results are doubtful; see the notes after them.", "structure": {"cell": {"a": 12.491, "b": 3.795, "c": 6.622, "beta": 107.9}, "sites": [["Ga", "4i", 0.1976, 0, 0.316], ["Nb", "4i", 0.1035, 0, 0.7323], ["O", "4i", 0.0543, 0, 0.3649], ["O", "4i", 0.1379, 0, 0.0162], ["O", "4i", 0.259, 0, 0.6454], ["O", "4i", 0.3621, 0, 0.2979]], "relaxed_in": "r²SCAN", "starting_structure": "a measured one from the Crystallography Open Database"}, "values": {"host_band_gap_eV": 6.5, "stable_charges": [1, 0, -1], "transition_levels": [{"charges": "+1/0", "above_valence_band_eV": 4.83, "below_conduction_band_eV": 1.67}, {"charges": "0/-1", "above_valence_band_eV": 5.83, "below_conduction_band_eV": 0.67}]}, "ground_state": {"method": "r²SCAN", "program": "our DFT code", "energy_above_hull_meV_per_atom": 0, "magnetic_order": "none"}, "notes_on_the_results": {"notes": ["As the Fermi level rises through the gap, the defect's charge goes from +1 to 0, then −1. (+1/0) lies 4.83 eV above the valence-band top and 1.67 eV below the conduction-band bottom. (0/−1) lies 5.83 eV above the valence-band top and 0.67 eV below the conduction-band bottom.", "Counting from the valence-band top, the study from r²SCAN's energies, in HSE06's gap of 5.1 eV, has (+1/−1) at 4.22 eV. That puts (+1/−1) 0.90 eV below HSE06's conduction-band bottom.", "At a charge of +1, it has 1 O at 1.02 Å. At a charge of 0, with one unpaired electron and 87% of the atoms' spin on one Nb, it has 1 O at 1.00 Å. At a charge of −1, it has 1 Nb at 1.80 Å.", "At a charge of 0, DD-RSH-CAM leaves a force of 1.1 eV/Å, net of any in the perfect cell, on an atom, so that state might gain up to some tenths of an eV by relaxing.", "The remaining notes are on the crystal's structure and ground state.", "The crystal's relaxation began in space group C2 with 12 atoms in the primitive cell, and ended within 0.03 Å of the higher symmetry of space group C2/m."]}, "run_times": {"this_property": ["Our DFT code, r²SCAN DFPT permittivity and Born charges with their ground state (12 atoms, 72 k-points, further k-points of its own for the field's response): 8 s on 16 vCPUs (AMD EPYC).", "Our DFT code, RPA@r²SCAN dielectric matrix at one q-point with its ground state (12 atoms, 4 k-points, 1,340 empty bands, 150 eV screening cutoff): 20 s on 16 vCPUs (AMD EPYC).", "Our DFT code, DD-RSH-CAM single point (12 atoms, 36 k-points): 24 s on 16 vCPUs (AMD EPYC).", "Our DFT code, DD-RSH-CAM's screened stand-in single point with band energies (12 atoms, 36 k-points, bands at 6 k-points): 53 s on 16 vCPUs (AMD EPYC).", "Our DFT code, r²SCAN single point (12 atoms, 72 k-points): 6 s on 4 vCPUs (AMD EPYC).", "Our DFT code, HSE06 single point with band energies (12 atoms, 36 k-points, bands at 6 k-points): 44 s on 16 vCPUs (AMD EPYC).", "Our DFT code, r²SCAN single point with band energies (12 atoms, 135 k-points, bands at 4 k-points): 9 s on 4 vCPUs (AMD EPYC).", "Our DFT code, r²SCAN DFPT Γ-point phonons, permittivity and Born charges with their ground state (12 atoms, 72 k-points, further k-points of its own for the field's response): 23 s on 16 vCPUs (AMD EPYC).", "pydefect, finite-size charge corrections, 12 runs: 2 to 4 s each on 4 vCPUs (AMD EPYC), summing to 33 s.", "Its runs, timed or not, include those on the perfect crystal, and the semilocal search for the defect's structures."]}}